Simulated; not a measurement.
{"material": "amorphous SiO₂/largely crystalline HfO₂ with an oxide layer of 75% Sm and 25% Rb", "family": "dipole layers between amorphous silica and largely crystalline hafnia", "design": {"dopant": "Rb", "codopant": "Sm", "share": 75}, "added_cations_1e14_per_cm2": {"Rb": 1.81, "Sm": 5.44}, "method": "Learned potentials made this structure. NEP89 quenched the two films, and PET-MAD relaxed them, and then, with every mass set to 25 u, melted the middle of the stack at 5000 K, held it at 3200 K for 4.5 ps, cooled it to 1400 K in 9 ps and then to 100 K, and relaxed it. r²SCAN in our DFT code at 500 eV (PAW, Γ point, dipole correction) then relaxed it for up to 12 steps, towards 0.12 eV/Å. Atoms tagged 0 stayed where the potentials put them, and those tagged 2 moved as one body. The undoped stacks' and crystalline oxides' values were calculated beforehand in our DFT code, with the same PAW files. A threshold shift is the vacuum step of a blank, which is the same stack with a layer of HfO₂, less this stack's. The learned potential is poor for open 4f shells, so it melted Y in place of Sm, and only the DFT relaxation tells the two apart. There Sm is trivalent, with its 4f electrons held in the core, so their levels are left out of the gap.", "check_against_measurements": "This method missed its check: for six elements, differences between mean shifts were 0.32 V off, where 0.25 was allowed and predicting no change gives 0.44. That supports a large change's direction, and not its size. The other quantities are unchecked. No measured shift was compared for Rb. No measured shift was compared for Sm.", "limits": "There is no silicon channel, gate metal or fixed charge, and the layer was put at the interface by hand. The potentials have no explicit long-range electrostatics. PET-MAD's energies favour large dipoles more than r²SCAN's do, so it probably exaggerates differences between layers. The slab's free faces can set its gap. The melt's height is fixed by an assumed volume for each oxide, which the added thickness mostly repeats.", "note": "This is one small glass. Its step scatters from glass to glass by 0.6 to 1.2 V, depending on the layer, so only the mean of many is a prediction. A state's shares are as our DFT code divides it among the atoms, and another division would give other shares.", "caution": "Some of these results are doubtful; see the notes after them.", "zero_of_the_shifts": "The blank only adds HfO₂ to HfO₂, which should shift nothing, yet its vacuum step lies 0.26 ± 0.05 V from that of the stack with no layer, for an unknown cause. So the zero of these shifts is unsure by about that much, and those from the blank were mostly more negative than the measured ones.", "threshold_shift_of_all_cells_V": {"mean": -0.799, "standard_error": 0.088, "cells": 126, "mean_from_the_stack_with_no_layer": -0.53}, "r2SCAN": {"vacuum_step_hafnia_less_silica_eV": -1.666, "slab_gap_eV": 4.087, "highest_filled_state_shares": {"O": 0.95, "Si": 0.0, "Hf": 0.02, "Sm": 0.02, "Rb": 0.0}, "lowest_empty_state_shares": {"O": 0.46, "Si": 0.0, "Hf": 0.53, "Sm": 0.0, "Rb": 0.0}, "threshold_shift_V": 0.021, "largest_force_left_eV_per_angstrom": 0.091, "dopants": {"Rb": {"effective_coordination_number": 6.45, "oxygen_bond_angstrom": 3.03, "share_of_its_oxygens_on_Si": 0.64, "share_of_its_oxygens_on_Hf": 0.43}, "Sm": {"effective_coordination_number": 5.21, "oxygen_bond_angstrom": 2.307, "share_of_its_oxygens_on_Si": 0.5, "share_of_its_oxygens_on_Hf": 0.5}}, "Si_O_Si_bridges": 43, "oxygens_on_one_Si": 10, "O_O_bonds": 0}, "structure_from_the_learned_potentials": {"cell_angstrom": [10.5, 10.5, 29.0], "elements": "O O O O O O Si Si Si O O O Si O Si Si Si Si O O O O O Si O O O Si O O Si O O O Si O O O Si O O Si O O O O O Si Si O Si O O O O O Si O O Si O Si O Si Si Si O O Si O O O O Hf Hf O Hf Hf O O Hf O O O Hf O O O O O O O Hf O Hf O O O O O Hf Hf O O O Hf Hf Hf O Hf O Hf O O O Hf O Hf O O O O O Hf O O O O O Hf O O Hf O Hf O O O Hf O O Hf Hf O O Sm O Rb O Sm Sm Sm O O Rb Sm O O Sm O O O", "tags": "110011000000110100011000011101011011011011000001000010111000010101010111122221121222212121222121212221222112111121121212212111122212111111112212111111111111111111", "positions_angstrom": [[9.172, 8.186, 11.477], [3.26, 4.946, 10.439], [2.245, 6.961, 5.88], [9.739, 0.756, 5.093], [0.086, 0.053, 11.943], [6.849, 9.839, 10.327], [4.377, 3.445, 6.661], [8.325, 4.834, 6.442], [2.793, 5.748, 6.808], [3.972, 4.904, 6.029], [1.731, 2.239, 8.732], [9.006, 8.667, 5.421], [4.16, 0.041, 11.775], [2.794, 9.739, 11.648], [6.05, 4.673, 8.67], [6.89, 9.415, 11.936], [5.438, 9.182, 6.498], [8.047, 7.608, 6.218], [8.058, 1.578, 6.864], [4.692, 3.451, 12.184], [3.526, 7.476, 10.628], [2.16, 9.079, 7.631], [0.265, 2.458, 6.67], [9.608, 6.411, 8.453], [4.755, 3.789, 8.222], [7.202, 4.194, 9.763], [3.315, 7.808, 13.346], [0.044, 9.089, 11.306], [3.973, 8.956, 5.822], [8.211, 5.5, 11.984], [6.451, 1.424, 6.742], [7.799, 10.254, 12.934], [6.065, 1.897, 14.252], [10.213, 9.863, 7.301], [8.424, 7.069, 12.46], [2.027, 2.936, 11.69], [1.187, 9.284, 5.223], [5.456, 6.004, 9.398], [4.79, 2.41, 13.434], [9.506, 5.06, 7.554], [9.409, 5.861, 9.924], [3.57, 4.76, 14.56], [5.422, 9.258, 8.141], [1.712, 4.614, 7.28], [3.032, 2.526, 6.548], [6.487, 8.022, 6.091], [5.645, 2.652, 6.03], [3.864, 6.24, 9.642], [9.346, 2.083, 6.004], [3.34, 6.514, 8.121], [2.411, 8.58, 6.095], [6.914, 4.845, 7.289], [5.313, 9.596, 12.436], [8.411, 7.38, 7.827], [0.412, 9.493, 9.738], [6.931, 7.803, 12.43], [3.173, 4.039, 11.773], [0.404, 7.352, 8.224], [8.251, 6.157, 5.505], [1.647, 2.975, 7.302], [6.047, 0.08, 5.938], [2.725, 8.117, 11.902], [5.942, 1.275, 8.275], [8.553, 4.622, 10.606], [10.173, 9.781, 5.68], [5.732, 10.447, 9.241], [8.738, 3.546, 5.52], [4.585, 0.484, 10.282], [0.667, 8.96, 8.244], [9.5, 3.36, 10.891], [1.11, 7.937, 11.83], [3.903, 1.143, 12.926], [6.79, 5.268, 18.225], [1.987, 4.546, 22.374], [8.984, 4.54, 22.38], [0.235, 0.405, 22.082], [0.24, 7.13, 23.476], [7.116, 6.43, 19.779], [5.488, 5.07, 20.349], [7.238, 5.655, 22.095], [9.032, 9.454, 18.175], [7.238, 0.406, 22.089], [5.49, 5.986, 23.907], [0.22, 3.126, 21.891], [3.736, 1.877, 23.475], [8.806, 4.832, 16.323], [1.985, 0.737, 23.892], [5.312, 2.102, 19.871], [5.484, 3.174, 23.86], [8.97, 0.064, 20.187], [1.995, 8.43, 23.838], [3.754, 8.379, 21.887], [0.232, 1.878, 23.474], [2.218, 7.287, 19.081], [3.745, 7.132, 23.475], [7.65, 2.673, 18.92], [8.991, 8.427, 23.852], [5.154, 7.48, 19.235], [1.991, 5.99, 23.898], [1.979, 3.176, 23.841], [5.491, 9.791, 22.371], [0.328, 6.356, 19.594], [8.987, 0.732, 23.9], [3.74, 0.406, 22.081], [5.495, 8.428, 23.85], [7.054, 0.958, 19.868], [5.745, 8.746, 17.602], [5.49, 4.541, 22.383], [1.953, 4.931, 20.302], [3.767, 0.701, 19.655], [0.16, 2.726, 18.492], [5.43, 3.714, 18.678], [5.482, 0.731, 23.898], [8.831, 1.852, 16.079], [0.848, 5.292, 17.989], [7.234, 1.878, 23.482], [3.618, 2.507, 17.932], [8.986, 9.791, 22.373], [9.996, 7.672, 18.396], [8.993, 5.984, 23.904], [3.744, 3.127, 21.894], [0.213, 0.017, 18.198], [3.742, 5.654, 22.09], [2.411, 6.718, 17.005], [7.491, 8.065, 18.711], [2.167, 2.113, 19.957], [2.024, 10.157, 20.267], [8.978, 3.175, 23.858], [7.232, 3.124, 21.897], [1.989, 9.796, 22.367], [1.021, 7.483, 15.956], [0.237, 5.652, 22.089], [3.741, 6.384, 20.006], [5.484, 10.149, 20.313], [0.478, 0.96, 19.841], [8.979, 5.631, 20.148], [4.3, 10.359, 17.932], [7.13, 10.492, 18.099], [2.044, 3.658, 18.665], [3.742, 5.052, 18.424], [0.234, 8.377, 21.89], [7.243, 7.132, 23.482], [8.948, 3.146, 17.463], [7.244, 8.376, 21.892], [2.618, 5.082, 15.801], [7.693, 0.308, 14.999], [9.032, 6.967, 13.939], [1.049, 9.828, 14.561], [3.881, 3.096, 14.666], [4.772, 1.457, 16.328], [5.11, 7.956, 14.51], [9.444, 7.069, 16.077], [5.974, 3.205, 16.818], [5.756, 9.921, 15.705], [10.483, 4.304, 13.62], [6.644, 5.206, 16.03], [6.646, 7.375, 16.173], [2.815, 4.942, 13.119], [0.608, 1.858, 10.541], [8.918, 9.26, 16.201], [4.968, 5.588, 14.606], [4.037, 7.809, 16.559]]}, "structure_after_r2SCAN": {"cell_angstrom": [10.5, 10.5, 29.0], "elements": "O O O O O O Si Si Si O O O Si O Si Si Si Si O O O O O Si O O O Si O O Si O O O Si O O O Si O O Si O O O O O Si Si O Si O O O O O Si O O Si O Si O Si Si Si O O Si O O O O Hf Hf O Hf Hf O O Hf O O O Hf O O O O O O O Hf O Hf O O O O O Hf Hf O O O Hf Hf Hf O Hf O Hf O O O Hf O Hf O O O O O Hf O O O O O Hf O O Hf O Hf O O O Hf O O Hf Hf O O Sm O Rb O Sm Sm Sm O O Rb Sm O O Sm O O O", "tags": "110011000000110100011000011101011011011011000001000010111000010101010111122221121222212121222121212221222112111121121212212111122212111111112212111111111111111111", "positions_angstrom": [[9.275, 8.136, 11.431], [3.062, 5.071, 10.279], [2.245, 6.961, 5.88], [9.739, 0.756, 5.093], [0.166, -0.008, 12.041], [6.896, 9.891, 10.132], [4.377, 3.445, 6.661], [8.325, 4.834, 6.442], [2.793, 5.748, 6.808], [3.972, 4.904, 6.029], [1.731, 2.239, 8.732], [9.006, 8.667, 5.421], [4.18, 0.183, 11.696], [2.838, 9.838, 11.674], [6.05, 4.673, 8.67], [6.943, 9.513, 11.706], [5.438, 9.182, 6.498], [8.047, 7.608, 6.218], [8.058, 1.578, 6.864], [4.664, 3.62, 11.786], [3.642, 7.581, 10.601], [2.16, 9.079, 7.631], [0.265, 2.458, 6.67], [9.608, 6.411, 8.453], [4.755, 3.789, 8.222], [7.187, 4.167, 9.75], [3.392, 7.901, 13.306], [0.123, 9.071, 11.321], [3.973, 8.956, 5.822], [8.108, 5.545, 11.94], [6.451, 1.424, 6.742], [7.945, 10.359, 12.555], [6.334, 2.3, 13.721], [10.213, 9.863, 7.301], [8.382, 7.119, 12.355], [1.973, 3.056, 11.69], [1.187, 9.284, 5.223], [5.454, 5.991, 9.421], [4.937, 2.691, 13.076], [9.506, 5.06, 7.554], [9.389, 5.848, 9.917], [3.763, 5.086, 14.308], [5.422, 9.258, 8.141], [1.712, 4.614, 7.28], [3.032, 2.526, 6.548], [6.487, 8.022, 6.091], [5.645, 2.652, 6.03], [3.87, 6.311, 9.622], [9.346, 2.083, 6.004], [3.34, 6.514, 8.121], [2.411, 8.58, 6.095], [6.914, 4.845, 7.289], [5.402, 9.78, 12.274], [8.411, 7.38, 7.827], [0.423, 9.525, 9.74], [6.933, 7.916, 12.199], [3.101, 4.178, 11.609], [0.404, 7.352, 8.224], [8.251, 6.157, 5.505], [1.647, 2.975, 7.302], [6.047, 0.08, 5.938], [2.803, 8.194, 11.873], [5.942, 1.275, 8.275], [8.505, 4.632, 10.603], [10.173, 9.781, 5.68], [5.699, 10.468, 9.178], [8.738, 3.546, 5.52], [4.551, 0.538, 10.18], [0.667, 8.96, 8.244], [9.435, 3.38, 10.946], [1.216, 7.92, 11.734], [4.03, 1.344, 12.81], [7.205, 5.855, 17.724], [2.376, 5.222, 21.894], [9.373, 5.216, 21.9], [0.624, 1.08, 21.602], [0.63, 7.805, 22.995], [7.514, 6.989, 19.283], [5.884, 5.662, 19.868], [7.627, 6.331, 21.615], [9.41, 10.086, 17.767], [7.627, 1.082, 21.609], [5.879, 6.662, 23.426], [0.609, 3.802, 21.411], [4.126, 2.552, 22.995], [9.334, 5.216, 15.997], [2.374, 1.412, 23.412], [5.744, 2.762, 19.389], [5.873, 3.85, 23.379], [9.375, 0.679, 19.73], [2.384, 9.105, 23.358], [4.143, 9.054, 21.406], [0.62, 2.554, 22.994], [2.628, 7.921, 18.68], [4.134, 7.808, 22.994], [8.144, 3.226, 18.508], [9.38, 9.103, 23.372], [5.631, 8.095, 18.902], [2.38, 6.666, 23.418], [2.368, 3.852, 23.361], [5.88, 10.467, 21.89], [0.74, 7.011, 19.286], [9.376, 1.407, 23.42], [4.129, 1.082, 21.6], [5.884, 9.104, 23.37], [7.448, 1.589, 19.421], [6.131, 9.281, 17.205], [5.879, 5.216, 21.902], [2.35, 5.563, 19.835], [4.155, 1.389, 19.216], [0.608, 3.357, 17.979], [5.814, 4.358, 18.168], [5.871, 1.407, 23.417], [9.375, 2.332, 15.466], [1.17, 6.022, 17.601], [7.623, 2.554, 23.002], [4.047, 3.169, 17.518], [9.375, 10.466, 21.892], [10.448, 8.396, 18.15], [9.382, 6.66, 23.424], [4.134, 3.803, 21.413], [0.558, 0.722, 17.685], [4.131, 6.329, 21.61], [2.771, 7.252, 16.638], [7.936, 8.608, 18.196], [2.546, 2.802, 19.476], [2.396, 10.84, 19.788], [9.367, 3.85, 23.377], [7.622, 3.8, 21.416], [2.378, 10.471, 21.886], [1.43, 8.066, 15.557], [0.626, 6.328, 21.609], [4.155, 7.031, 19.562], [5.866, 10.808, 19.852], [0.874, 1.626, 19.357], [9.385, 6.236, 19.722], [4.617, 10.928, 17.556], [7.511, 11.102, 17.64], [2.432, 4.322, 18.154], [4.138, 5.73, 17.959], [0.624, 9.053, 21.409], [7.632, 7.807, 23.001], [9.373, 3.534, 16.966], [7.633, 9.052, 21.411], [2.86, 5.424, 15.595], [8.101, 0.715, 14.54], [8.813, 7.0, 13.896], [1.442, 10.659, 14.681], [4.114, 3.422, 14.355], [5.211, 1.941, 15.943], [5.339, 8.35, 14.222], [9.902, 7.486, 15.952], [6.505, 3.711, 16.378], [6.122, 10.38, 15.344], [10.626, 4.503, 13.448], [7.176, 5.708, 15.374], [6.901, 7.855, 15.857], [2.903, 5.168, 12.919], [0.552, 1.837, 10.541], [9.322, 9.73, 15.821], [5.156, 5.904, 14.296], [4.363, 8.379, 16.314]]}, "notes_on_the_results": {"known_limit": "Where our DFT code holds a lanthanide's 4f shell in the core, it uses pslibrary's PAW files with an added f projector. That projector was set by agreement with VASP, so a repeat in VASP isn't wholly independent. "}, "run_times": ["melt and quench of 2 cells with the learned potential PET-MAD, 64 runs (162 atoms): 2,104 to 6,999 s each on 4 vCPUs (AMD EPYC, Intel Xeon).", "r²SCAN relaxation in our DFT code, 127 runs (162 atoms): 196 to 1,359 s each on 16 vCPUs (AMD EPYC, Intel Xeon).", "HSE06 single point in our DFT code, 4 runs (162 atoms): 490 to 1,117 s each on 16 vCPUs (AMD EPYC, Intel Xeon)."]}